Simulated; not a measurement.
{"formula": "Cu2Ag3Au3", "space_group": "Immm", "property": "orbital make-up of the electronic states", "method": {"name": "r²SCAN, with Löwdin's projections of the states", "program": "our DFT code", "known_error": "In our tests on 61 crystals, our DFT code and VASP agreed within 0.05 eV on a centre and 1 point on a share nine times in ten, but another choice of orbitals often changes a share by 10 to 60% of itself, and typically moves a centre by 0.1 eV, or by 0.3 for an early metal's d and 0.7 for a metal's p."}, "notes": ["Our DFT code projects the states on free atoms' orbitals, made orthogonal by Löwdin's method, and our own script averages over energy, so counts and shares are approximate.", "A shell's centre is the mean energy of the middle 80% of its filled states, over all its element's atoms, and its marks are the means around their 10% and 90% points. Its count includes its share of the bonds, so a formally empty shell has one too.", "Energies are from the Fermi level, and states are counted down to −12 eV. A shell may have gaps between its marks, so its centre is a mean and needn't be a level. Weight in a distant band can pull a mark far out, and the centre too.", "Densities of states are of both spins, and are converged to about 5%, except beside narrow peaks and in dips. Those at the Fermi level are averaged over about 0.1 eV, so beside a steep edge they take in its tail.", "These states are calculated without spin–orbit coupling, which would split Au 5d."], "caution": "Some of these results are doubtful; see the notes after them.", "values": {"filled_shells": {"Cu 3d": {"electrons_per_atom": 9.8, "centre_eV": -2.5, "lower_mark_eV": -4.4, "upper_mark_eV": -1.8}, "Ag 4d": {"electrons_per_atom": 9.9, "centre_eV": -4.8, "lower_mark_eV": -6.3, "upper_mark_eV": -3.0}, "Au 5d": {"electrons_per_atom": 9.8, "centre_eV": -4.52, "lower_mark_eV": -6.3, "upper_mark_eV": -2.5}}, "states_at_the_fermi_level_per_eV_per_atom": 0.27, "mean_states_per_eV_per_atom_in_ranges_from_the_fermi_level": {"−1.5 to 0 eV": 0.27, "−0.3 to 0 eV": 0.27, "0 to 0.3 eV": 0.27, "0 to 1.5 eV": 0.25}, "shares_at_the_fermi_level_percent": {"Au 5d": 10, "Cu 3d": 9, "Ag 4d": 7, "the rest": 75}, "states_at_the_fermi_level_per_eV_per_atom_of_its_element": {"Cu 3d": 0.096, "Ag 4d": 0.048, "Au 5d": 0.069}}, "structure": {"cell": {"a": 4.112, "b": 4.081, "c": 15.181}, "sites": [["Cu", "4i", 0, 0, 0.2502], ["Ag", "2a", 0, 0, 0], ["Ag", "4j", 0.5, 0, 0.3648], ["Au", "2c", 0.5, 0.5, 0], ["Au", "4j", 0.5, 0, 0.1385]], "relaxed_in": "r²SCAN", "starting_structure": "a calculated one from the Alexandria database"}, "ground_state": {"method": "r²SCAN", "program": "our DFT code", "energy_above_hull_meV_per_atom": 27, "magnetic_order": "none"}, "notes_on_the_results": {"notes": ["Within 1.5 eV of the Fermi level the density of states, per eV and atom and averaged over about 0.1 eV, is highest (0.35) at the lower end of that range. Within 1.5 eV of the Fermi level it is lowest (0.23) at +1.20 eV.", "The rest of the states lies in shells that aren't named, such as most elements' outer s, or in no orbital, as between the atoms. At the Fermi level it is so large that the named shells are a poor description. Most metals' empty p shells aren't projected on, so their neighbours' counts and shares take in part of that weight."]}, "run_times": {"this_property": ["Our DFT code, r²SCAN single point with density of states (8 atoms, 9×9×9 k-mesh, 17×17×17 k-mesh for the density of states): 35 s on 16 vCPUs (AMD EPYC)."]}}